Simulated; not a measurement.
{"formula": "GeCl2·2H2O", "space_group": "P2_1/c", "property": "electric field gradients and quadrupole couplings", "method": {"name": "r²SCAN+rVV10", "program": "dft", "known_error": "In our tests on 74 crystals, 83 quadrupole couplings of various elements lay typically 10% from the measured ones, and within 25% four times in five, though small ones can be far off."}, "notes": ["The gradients are for atoms at rest. Vzz is the tensor's principal value of largest size. A coupling is the size of eQVzz/h, for the isotope's tabulated quadrupole moment Q (Stone, IAEA, INDC(NDS)-0833, 2021). A site's number counts its element's sites in the structure's order.", "Our tests had no ²H. Where water or a CH₃, NH₃ or NH₄ group turns, a measured coupling is an average, and can be far smaller.", "The remaining notes are on the crystal's structure and ground state.", "In a crystal of molecules, the gap in r²SCAN+rVV10 was typically 35 to 45% narrower than by G₀W₀ in our tests."], "caution": "Some of these results are doubtful; see the notes after them.", "structure": {"cell": {"a": 8.785, "b": 7.078, "c": 8.767, "beta": 114.49}, "sites": [["Ge", "4e", 0.1429, 0.219, 0.4712], ["O", "4e", 0.393, 0.1829, 0.0821], ["O", "4e", 0.4257, 0.6898, 0.5931], ["H", "4e", 0.3313, 0.7252, 0.0405], ["H", "4e", 0.3929, 0.0423, 0.0925], ["H", "4e", 0.4553, 0.2052, 0.0102], ["H", "4e", 0.4855, 0.7354, 0.7086], ["Cl", "4e", 0.2035, 0.0021, 0.6917], ["Cl", "4e", 0.2235, 0.0065, 0.3181]], "relaxed_in": "r²SCAN+rVV10", "starting_structure": "a guess, made by putting other elements into another crystal's structure, and relaxing or resizing it with learned potentials"}, "values": {"sites": {"Ge": {"Vzz_1e21_V_per_m2": -12.6, "asymmetry": 0.66, "isotope": "73Ge", "quadrupole_coupling_size_MHz": 59.7, "highest_NQR_line_MHz": 9.58}, "O1": {"Vzz_1e21_V_per_m2": -9.78, "asymmetry": 0.7, "isotope": "17O", "quadrupole_coupling_size_MHz": 6.06, "highest_NQR_line_MHz": 1.68}, "O2": {"Vzz_1e21_V_per_m2": -12.5, "asymmetry": 0.87, "isotope": "17O", "quadrupole_coupling_size_MHz": 7.73, "highest_NQR_line_MHz": 2.09}, "H1": {"Vzz_1e21_V_per_m2": 3.91, "asymmetry": 0.1, "isotope": "2H", "quadrupole_coupling_size_MHz": 0.27, "highest_NQR_line_MHz": 0.209}, "H2": {"Vzz_1e21_V_per_m2": 2.73, "asymmetry": 0.09, "isotope": "2H", "quadrupole_coupling_size_MHz": 0.188, "highest_NQR_line_MHz": 0.146}, "H3": {"Vzz_1e21_V_per_m2": 2.62, "asymmetry": 0.1, "isotope": "2H", "quadrupole_coupling_size_MHz": 0.181, "highest_NQR_line_MHz": 0.14}, "H4": {"Vzz_1e21_V_per_m2": 3.37, "asymmetry": 0.11, "isotope": "2H", "quadrupole_coupling_size_MHz": 0.233, "highest_NQR_line_MHz": 0.181}, "Cl1": {"Vzz_1e21_V_per_m2": 12.6, "asymmetry": 0.1, "Vzz_axis": "towards a neighbouring Ge", "isotope": "35Cl", "quadrupole_coupling_size_MHz": 25.0, "highest_NQR_line_MHz": 12.5}, "Cl2": {"Vzz_1e21_V_per_m2": 14.3, "asymmetry": 0.17, "Vzz_axis": "towards a neighbouring Ge", "isotope": "35Cl", "quadrupole_coupling_size_MHz": 28.2, "highest_NQR_line_MHz": 14.2}}}, "ground_state": {"method": "r²SCAN+rVV10", "program": "dft", "energy_above_hull_meV_per_atom": 0, "magnetic_order": "none"}, "notes_on_the_results": {"notes": ["By Löwdin's projections, Cl1's p orbital along the axis of Vzz holds 1.64 electrons, and the two across it 1.90 each on average; Cl2's p orbital along the axis of Vzz holds 1.62 electrons, and the two across it 1.91 each on average. These counts move charge from anions to cations, so they compare only between sites with like neighbours, and to about 0.03 electron. In our tests such counts followed large changes of a gradient, but not always those of about 10%.", "Where the asymmetry is near 1, Vzz's sign and axis say little."]}, "run_times": {"this_property": ["r²SCAN+rVV10 single point with electric field gradients (36 atoms, 90 k-points): 18 s on 16 vCPUs (Intel Xeon).", "r²SCAN+rVV10 single point (36 atoms, 90 k-points): 30 s on 16 vCPUs (Intel Xeon).", "Together these used 13 vCPU-minutes."]}}